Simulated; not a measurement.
{"step": "CH3CH2I* → CH3CHI* + H*", "covered_by": "CO*, 10 in the cell, or 9.9 a nm²", "face": "Rh(111)", "about": "Part of a network of reactions for the thermal atomic layer deposition of Rh on itself. The slab was cut from the crystal at rev-vdW-DF2's lattice (a = 3.811 Å), and is 6.6 Å thick, with its lowest 50% of atoms held. In rev-vdW-DF2's tests of this slab with Cl, CO and an adatom, a finer k-mesh than the energies' moved an energy of adsorption by up to 0.01 eV (0.6%), a wider cell (where the site was the same) by 0.04 eV (2.1%), and more held layers by 0.06 eV (3.0%), where the percentages are of those energies' mean size. The clean slab has no moment in rev-vdW-DF2, but r²SCAN+rVV10 has a magnetic state that is 3 meV an atom lower, which isn't used.", "method": "Plane-wave PAW DFT in our DFT code. rev-vdW-DF2 made the structures and vibrations, from starts that learned potentials proposed, and r²SCAN+rVV10, optB88-vdW and RPBE are single points on those structures. optB88-vdW is close kin to rev-vdW-DF2, so their agreement shows little. RPBE has no dispersion, so it binds large fragments too weakly, to the slab and to each other. A star marks what is adsorbed. Energies are electronic, with no zero-point energy unless they say so. PET-MAD ran with D3 dispersion. The slab is Rh64, with its lowest 32 atoms held, in a cell of 1.01 nm² by 25 Å, with a dipole correction. Its k-mesh is 2×2 shifted for structures and 3×3 shifted for energies, which are extrapolated from a Gaussian smearing of 0.2 eV. Each energy had a search for lower electronic states. rev-vdW-DF2's also tested for a magnet, and the other methods have spin only where it found one. In a bond or a structure the slab's atoms are marked (s) and the layer's (l), and z is from the slab's highest atom under the layer alone. Atoms count as bonded within 1.22 times the sum of their covalent radii plus 0.1 Å, and hollows of different stacking aren't told apart. Wavenumbers are with the slab held still, so by the reduced mass the stretch of a bond to one of its atoms is too low, by up to about half where that atom is much the lighter. The layer is held still too, so the stretch of a heavy atom's bond to one of its light atoms can be several times too low. The layer's copies are spectators, and whatever the equation names is added to them. Every structure has that same count, which stay whole on the slab but are arranged anew, and its energy is taken against the layer alone, as its own search arranged it, which needn't be the lowest way. What is added can squeeze the spectators into the rest of a small cell, which can cost more than on a wide face at this coverage. Only a metal atom that is added, bare or in a complex, may bond to spectators, and not if one of its ligands is their like. Any other bond to one counts as another species, and so as another step. Whether such a layer would form, or last at a process's temperature, isn't tested here. Each reactant and product is at its lowest found, in a cell of its own with the whole layer.", "the_layer_alone_in_rev-vdW-DF2": {"copies_by_their_bonds": {"C to 3 Rh": 6, "C to 2 Rh": 2, "C to 1 Rh": 2}}, "search": "The learned potential PET-MAD began 18 scans and 40 guesses with the bonds half made, tried tops in 112 further arrangements of the spectators, and refined the lowest. DFT tried 1 of its lowest paths, and a lower one may exist. Moves between sites, of the spectators too, are taken to be faster than the step.", "known_errors": ["Against 15 barriers of small molecules on Ru, Rh, Ir and NiAl, derived from measurements (three are those of functionals that match molecular beams, one of them RPBE), the mean absolute error was 0.41 eV (46% of the mean size) in rev-vdW-DF2, 0.50 (55%) in r²SCAN+rVV10, 0.35 (39%) in optB88-vdW and 0.16 (18%) in RPBE. On average rev-vdW-DF2 put the 7 from the gas 0.56 eV (77%) too low, the 5 splittings on the surface 0.29 eV (31%) too low and the 3 recombinations 0.28 eV (22%) too high. In rev-vdW-DF2, 29 differences between them of over 0.2 eV (0.87 on average) were 58% off, and 86% had the right sign. So rev-vdW-DF2 missed our pass mark (0.2 eV and 25%, with differences under 50% off and 85% right in sign). RPBE met it. Trends between faces are barely tested. No measured case had a halogen, a precursor or a large ligand, or was on Mo or a silicide.", "That check is of clean faces. Among spectators only two values were checked, water's binding among O on Ru and CO's barrier to burning among O on Rh (with 0.44 of a layer, against the measured 0.5), and the mean absolute error was 0.18 eV (20% of the mean size) in rev-vdW-DF2, 0.33 (37%) in r²SCAN+rVV10, 0.18 (21%) in optB88-vdW and 0.27 (30%) in RPBE. These are too few for a pass.", "A lower arrangement may exist. A fragment that is no step's reactant has seldom had such a start.", "Of 161 random states and tops on covered faces, a search twice as long from another seed found one lower by over 0.1 eV for 29 (18%), by 1.12 eV at most, and only a higher one for 25. It found one for 1 of the 2 that had none.", "In 14 random cases with no spin in the narrower cells, VASP's r²SCAN+rVV10 gave the saddles' heights over their two ends within 0.008 eV of this program's on average (1.0% of their mean size), and 0.04 eV at worst."], "outcome": "The top is a saddle that was converged on DFT's forces, with a negative curvature along its mode. DFT relaxations from its two sides gave the structures before and after it. Those could stop at 0.05 eV/Å, so either may be a shelf and no true minimum.", "top_above_the_reactants_eV": {"covered": {"rev-vdW-DF2": 1.25, "r²SCAN+rVV10": 1.2, "optB88-vdW": 1.39, "RPBE": 1.79, "range": "0.59 eV, 42% of their mean size (0.19 eV without RPBE)"}}, "top_above_the_free_molecule_eV": {"covered": {"rev-vdW-DF2": 0.37, "r²SCAN+rVV10": 0.02, "optB88-vdW": 0.46, "RPBE": 2.58, "range": "2.56 eV, 299% of their mean size (0.44 eV without RPBE)", "signs": "too near zero to tell"}}, "top_above_the_products_eV": {"covered": {"rev-vdW-DF2": 0.5, "r²SCAN+rVV10": 0.55, "optB88-vdW": 0.41, "RPBE": 0.32, "range": "0.23 eV, 52% of their mean size (0.14 eV without RPBE)"}}, "reaction_energy_eV": {"covered": {"rev-vdW-DF2": 0.75, "r²SCAN+rVV10": 0.66, "optB88-vdW": 0.98, "RPBE": 1.47, "range": "0.81 eV, 84% of their mean size (0.32 eV without RPBE)", "signs": "agree"}}, "rates": {"about": "By transition-state theory, at kT/h over the highest in free energy of the top and the two sides, with no tunnelling, diffusion or count of equivalent paths. Where two fragments meet, a constant is per site, and is to be multiplied by both coverages. The adsorbate's atoms vibrate harmonically on a rigid slab, with imaginary modes and those under 50 cm⁻¹ raised to that, which understates the entropy of what is loosely bound. They leave out the layer's own vibrations and the entropy of its arrangements.", "°C": [200, 300, 400], "forward": {"rev-vdW-DF2_zero_point_change_to_the_top_eV": -0.15, "rev-vdW-DF2_prefactor_over_the_top_at_300_°C_per_s": "6.4e+11", "log10_rate_constant_per_s": {"rev-vdW-DF2": [0.1, 2.1, 3.6], "r²SCAN+rVV10": [0.5, 2.5, 3.9], "optB88-vdW": [-1.5, 0.9, 2.5], "RPBE": [-5.7, -2.6, -0.4], "range": [6.2, 5.1, 4.3], "range_without_RPBE": [2.0, 1.6, 1.4]}}, "backward": {"rev-vdW-DF2_zero_point_change_to_the_top_eV": -0.03, "rev-vdW-DF2_prefactor_over_the_top_at_300_°C_per_s": "9.1e+12", "log10_rate_constant_per_s": {"rev-vdW-DF2": [7.9, 8.8, 9.5], "r²SCAN+rVV10": [7.4, 8.4, 9.1], "optB88-vdW": [8.9, 9.6, 10.2], "RPBE": [9.8, 10.4, 10.9], "range": [2.4, 2.0, 1.8], "range_without_RPBE": [1.5, 1.2, 1.1]}}, "from_the_gas": {"about": "Of an ideal gas that is trapped at every collision, and then either leaves or takes this step, on 15 sites a nm². It assumes a free way to where the path begins, which may be a ready hole in the layer, so the real chance may be orders of magnitude lower.", "collisions_per_site_and_s_at_10_Pa": [6500.0, 5900.0, 5400.0], "log10_chance_per_collision_if_the_way_in_is_free": {"rev-vdW-DF2": [-8.2, -7.5, -7.1], "r²SCAN+rVV10": [-4.5, -4.5, -4.5], "optB88-vdW": [-9.1, -8.3, -7.7], "RPBE": [-31.7, -27.0, -23.6], "range": [27.2, 22.5, 19.1], "range_without_RPBE": [4.6, 3.8, 3.2]}}}, "in_rev-vdW-DF2": {"apart": {"CH3CH2I*": "I to 3 Rh", "CH3CHI*": "C to 1 Rh; I to 4 Rh", "H*": "H to 3 Rh"}, "along_the_path": {"before": {"eV_against_the_top_on_the_structures_mesh": -1.29, "parting_C5–H7_Å": 1.1, "bonded": "I to 3 Rh"}, "top": {"eV_against_the_top_on_the_structures_mesh": 0.0, "parting_C5–H7_Å": 1.62, "bonded": "C to 1 Rh; H to 2 Rh; I to 3 Rh"}, "after": {"eV_against_the_top_on_the_structures_mesh": -0.24, "parting_C5–H7_Å": 2.29, "bonded": "C to 1 Rh; H to 3 Rh; I to 3 Rh"}}, "at_the_top": {"bonds_to_the_slab_Å": {"C5–Rh(s)": [2.23], "H7–Rh(s)": [1.65, 1.95], "I8–Rh(s)": [2.67, 2.71, 3.15]}, "own_bonds_Å": {"C1–H2": 1.09, "C1–H3": 1.1, "C1–H4": 1.1, "C1–C5": 1.51, "C5–H6": 1.09, "C5–I8": 2.23}, "bader_charge_e": 0.46, "bader_charges_e": {"C1": 0.02, "H2": 0.07, "H3": 0.03, "H4": 0.09, "C5": -0.27, "H6": 0.12, "H7": 0.05, "I8": 0.36}, "work_function_eV": {"the_layer_alone": 7.07, "with_it": 6.08}, "wavenumbers_cm-1": "790i 89 95 113 180 239 270 305 379 406 548 913 937 985 1011 1216 1352 1412 1428 1693 2935 3007 3083 3120", "to_the_nearest_spectators_Å": ["H4–O(l) 2.17", "H6–O(l) 2.34", "H7–C(l) 2.37"], "structure_Å": "C1 0.00 0.00 3.45; H2 0.74 -0.80 3.57; H3 0.06 0.69 4.31; H4 -1.01 -0.44 3.47; C5 0.14 0.82 2.20; H6 -0.53 1.68 2.25; H7 0.39 -0.43 1.19; I8 2.14 1.81 2.16; Rh(s) -0.10 0.58 -0.01; Rh(s) 1.22 -1.77 0.04; Rh(s) 3.94 2.91 -0.18; Rh(s) 2.57 0.59 -0.19; Rh(s) 1.22 2.91 -0.14; O(l) -2.85 -1.02 2.49; O(l) -2.83 2.05 2.53; C(l) -0.20 -2.72 1.37"}}, "notes": ["The clean face's top is no saddle.", "In RPBE the reactant lies above the free molecule at this structure, so barriers and rates from that state mean little there."], "doubts": ["Some of these results are doubtful; see the notes after them."], "notes_on_the_results": {"doubts": ["In rev-vdW-DF2 1 of 6 starts of CH3CHI* didn't stay as they were. The lowest of those became CH3CH* + I*, 0.11 eV below the given state, which may be short-lived."]}, "run_times": ["a search for a fragment's layers with the learned potential PET-MAD (104 atoms): 1,546 s on 16 vCPUs (AMD EPYC).", "anneals by molecular dynamics, and relaxations with a learned potential, and not DFT (84 atoms): 80 s on one shared H100.", "relaxations with a learned potential, and not DFT (84 atoms): 2 s on one shared H100.", "rev-vdW-DF2 relaxation of a slab in our DFT code, 4 runs (84 atoms): 51 to 101 s each on 16 vCPUs (AMD EPYC).", "rev-vdW-DF2 single point on a slab in our DFT code, with a search for lower electronic states, 3 runs (84 to 92 atoms): 80 to 705 s each on 16 vCPUs (AMD EPYC, Intel Xeon).", "a search for a fragment's poses with the learned potential PET-MAD (72 atoms): 374 s on 16 vCPUs (AMD EPYC).", "a search for a step's saddles with the learned potential PET-MAD, 2 runs (72 to 92 atoms): 2,536 to 3,746 s each on 16 vCPUs (AMD EPYC).", "a search for a fragment's poses among spectators with the learned potential PET-MAD (92 atoms): 522 s on 16 vCPUs (Intel Xeon).", "rev-vdW-DF2 search for a saddle and its ends in our DFT code, with the learned potential PET-MAD choosing the steps (92 atoms): 1,635 s on 16 vCPUs (Intel Xeon).", "r²SCAN+rVV10 single point on a slab in our DFT code, with a search for lower electronic states, 2 runs (84 to 92 atoms): 171 to 335 s each on 16 vCPUs (AMD EPYC, Intel Xeon).", "optB88-vdW single point on a slab in our DFT code, with a search for lower electronic states, 2 runs (84 to 92 atoms): 48 to 110 s each on 16 vCPUs (AMD EPYC, Intel Xeon).", "RPBE single point on a slab in our DFT code, with a search for lower electronic states, 2 runs (84 to 92 atoms): 43 to 45 s each on 16 vCPUs (AMD EPYC).", "rev-vdW-DF2 force constants of an adsorbate by finite differences in our DFT code, 2 runs (92 atoms): 363 to 1,502 s each on 16 vCPUs (AMD EPYC, Intel Xeon)."]}